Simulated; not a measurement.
{"formula": "MgMnSnF6", "space_group": "P312", "property": "effective masses", "method": {"name": "r²SCAN+U without spin–orbit coupling or phonons, as the bare bands' conductivity masses, averaged over each edge's carriers at 300 K", "program": "The DFT code and BoltzTraP2 26.3.1", "known_error": "We have no test on magnets, whose masses depend strongly on the functional and the U."}, "notes": ["A carrier's mass is the harmonic mean over directions.", "The distance to the next band is the least at one k-point, among the states within 0.1 eV of the edge.", "A density-of-states mass is that of one band with both spins which would hold as many carriers.", "Spin–orbit coupling on its heavy atoms can change the masses markedly.", "The moments are held in their order, which a real crystal may have lost at 300 K. Another order, even of nearly the same energy, can halve or double a heavy mass.", "These masses can depend strongly on the U, and with the same U two codes differed by a quarter in one of our tests. Real carriers in such a crystal may hop as small polarons, which are left out.", "Coordinates of k are in the reciprocal axes of the conventional cell.", "The remaining notes are on the crystal's structure and ground state.", "In our tests on five chlorides and bromides, the gap in r²SCAN with a U was up to 1.5 eV too narrow. We have tested no fluoride, whose gap may be several eV too narrow.", "r²SCAN+U can choose the wrong magnetic order, or give one to a crystal that really has none."], "caution": "The crystal's structure or ground state is in some doubt; see the notes after the results.", "structure": {"cell": {"a": 5.43, "c": 5.032}, "sites": [["Mg", "1a", 0, 0, 0], ["Mn", "1c", "1/3", "2/3", 0], ["Sn", "1f", "2/3", "1/3", 0.5], ["F", "6l", 0.0189, 0.3161, 0.7831]], "relaxed_in": "r²SCAN+U (U = 1.7 eV on Mn)", "starting_structure": "a calculated one from the Alexandria database"}, "values": {"electron_mass_mₑ": 0.69, "electron_masses_by_direction_mₑ": {"in the ab plane": 0.72, "along c": 0.64}, "electron_density_of_states_mass_mₑ": 0.43, "effective_density_of_conduction_states_at_300_K_per_cm3": 7e+18, "conduction_bottom_at": "A", "distance_to_the_next_conduction_band_of_its_spin_eV": 1.65, "distance_to_the_conduction_bottom_of_the_other_spin_eV": 0.23, "hole_mass_mₑ": 2.0, "hole_masses_by_direction_mₑ": {"in the ab plane": 2.3, "along c": 1.7}, "hole_density_of_states_mass_mₑ": 2.0, "effective_density_of_valence_states_at_300_K_per_cm3": 6.9e+19, "valence_top_at": "near k = (0.34, 0.32, 0.25)", "distance_to_the_next_valence_band_of_its_spin_eV": 0.54, "distance_to_the_valence_top_of_the_other_spin_eV": 0.75}, "ground_state": {"method": "r²SCAN+U", "program": "dft", "energy_above_hull_meV_per_atom": 69, "magnetic_order": "ferromagnetic", "kind_of_order_is_decided_in_this_method": false}, "notes_on_the_results": {"notes": ["The remaining notes are on the crystal's structure and ground state.", "The magnetic order is undecided, since the lowest states are too close to rank with confidence.", "The gap depends on the order: in r²SCAN+U and on the same k-points, another state, with opposed spins and no net moment, has a gap that is 0.28 eV wider."]}, "run_times": {"this_property": ["r²SCAN+U single point with band energies, 5 runs (9 atoms, 392 k-points, spin-polarised): from 10 s (bands at 44 k-points) to 36 s (bands at 65 k-points) on 16 vCPUs, summing to 94 s.", "r²SCAN+U single point with band energies (9 atoms, 392 k-points, bands at 1 k-point, spin-polarised): 20 s on 4 vCPUs (AMD EPYC).", "BoltzTraP2, band interpolation and Boltzmann transport (9 atoms, 4 bands, 273 irreducible k-points): 7 s on 4 vCPUs (AMD EPYC).", "Together these used 27 vCPU-minutes."]}}